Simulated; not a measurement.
{"formula": "Cu3Mn(SeO3)4", "space_group": "P-1", "property": "band gap", "method": {"name": "HSE06, without phonons or spin–orbit coupling", "program": "dft", "known_error": "In our tests on 44 magnetic insulators of 3d metals, HSE06 missed the measured gap, mostly an edge of absorption, by 0.7 eV on average, and was usually too wide."}, "notes": ["The least direct gap is taken within one spin.", "HSE06's band edges were sought on its k-mesh, at points where the ground state's bands lie at or near their edges, and where its own levels pointed to a narrower gap. So a place that symmetry doesn't fix is usually taken from those bands, and is only rough.", "HSE06 can hold up moments and open a false gap in a compound that is really a metal, as many with one d electron or a mixed valence are.", "Coordinates of k are in the reciprocal axes of the conventional cell.", "The remaining notes are on the crystal's structure and ground state.", "r²SCAN binds monovalent Cu in oxides too weakly against divalent Cu and the metal, by about 0.1 eV for each Cu atom in our test against measurement. So it makes Cu₂O unstable against CuO and Cu, though the real one is stable.", "r²SCAN+U can choose the wrong magnetic order, or give one to a crystal that really has none."], "values": {"band_gap_eV": 1.89, "gap_type": "indirect", "valence_top_at": "zone-boundary point k = (0, 0.5, −0.5)", "conduction_bottom_at": "Γ", "least_direct_gap_eV": 2.07, "least_direct_gap_at": "near k = (−0.18, 0.2, 0.08)", "sizes_of_the_largest_moments_within_atomic_spheres_μB": {"Mn": 4.12, "Cu": 0.76}}, "structure": {"cell": {"a": 5.282, "b": 6.053, "c": 7.421, "alpha": 90.17, "beta": 91.37, "gamma": 91.6}, "sites": [["Cu", "1a", 0, 0, 0], ["Cu", "1b", 0, 0, 0.5], ["Cu", "1e", 0.5, 0.5, 0], ["Mn", "1h", 0.5, 0.5, 0.5], ["Se", "2i", 0.0053, 0.4568, 0.2429], ["Se", "2i", 0.4964, 0.0379, 0.7542], ["O", "2i", 0.0975, 0.2945, 0.0686], ["O", "2i", 0.1069, 0.3024, 0.4251], ["O", "2i", 0.1651, 0.0681, 0.7462], ["O", "2i", 0.3217, 0.5715, 0.7586], ["O", "2i", 0.3968, 0.8073, 0.4204], ["O", "2i", 0.4099, 0.7942, 0.0698]], "relaxed_in": "r²SCAN+U (U = 1.7 eV on Mn)", "starting_structure": "a calculated one from the Materials Project"}, "ground_state": {"method": "r²SCAN+U", "program": "dft", "energy_above_hull_meV_per_atom": 26, "band_gap_eV": 0.31, "magnetic_order": "ferrimagnetic"}, "notes_on_the_results": {"notes": ["Both edges belong to the majority spin."]}, "run_times": {"this_property": ["HSE06 single point with band energies (20 atoms, 36 k-points, bands at 8 k-points, spin-polarised): 64 s on 16 vCPUs (AMD EPYC)."]}}